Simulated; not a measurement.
{"formula": "Ce4B4I5", "space_group": "C2/m", "property": "effective masses", "method": {"name": "r²SCAN+rVV10 without spin–orbit coupling or phonons, as the bare bands' conductivity masses, averaged over each edge's carriers at 300 K", "program": "The DFT code and BoltzTraP2 26.3.1", "known_error": "We have no test on magnets or on f bands, whose masses depend strongly on the functional."}, "notes": ["A carrier's mass is the harmonic mean over directions.", "The distance to the next band is the least at one k-point, among the states within 0.1 eV of the edge.", "The masses are averaged over magnetic domains.", "Spin–orbit coupling on its heavy atoms can change the masses markedly.", "The moments are held in their order, which a real crystal may have lost at 300 K. Another order, even of nearly the same energy, can halve or double a heavy mass.", "Values are capped at 50 mₑ. A heavier mass is only rough, and the interpolation's noise can make it far too light.", "The remaining notes are on the crystal's structure and ground state.", "r²SCAN leaves the 4f electron of trivalent Ce at the Fermi level, which can make an insulator a metal. A partly filled 4f shell has several states in r²SCAN, and a calculation can end in one that is up to 0.1 eV per atom above the lowest.", "Beside the open 4f shell of trivalent Ce, Eu or Yb, the gap in r²SCAN+rVV10 usually opens at the 4f levels, and was 4 to 8 times too narrow in our tests on five oxides.", "r²SCAN+rVV10 can choose the wrong magnetic order, or give one to a crystal that really has none."], "caution": "Some of these results are doubtful; see the notes after them.", "values": {"electron_mass_mₑ": 0.27, "electron_masses_by_direction_mₑ": {"along b": 0.094, "along c": 3.8, "normal to the bc plane": "over 50"}, "electron_density_of_states_mass_mₑ": 2.2, "effective_density_of_conduction_states_at_300_K_per_cm3": 8.2e+19, "distance_to_the_next_conduction_band_of_its_spin_eV": 0.12, "hole_mass_mₑ": 0.28, "hole_masses_by_direction_mₑ": {"along b": 0.096, "along c": 4.1, "normal to the bc plane": "over 50"}, "hole_density_of_states_mass_mₑ": 2.8, "effective_density_of_valence_states_at_300_K_per_cm3": 1.2e+20, "distance_to_the_next_valence_band_of_its_spin_eV": 0.14}, "structure": {"cell": {"a": 19.038, "b": 4.319, "c": 10.141, "beta": 107.97}, "sites": [["Ce", "4i", 0.1363, 0, 0.0678], ["Ce", "4i", 0.4906, 0, 0.7478], ["B", "4g", 0, 0.3149, 0], ["B", "4i", 0.003, 0, 0.0977], ["I", "2c", 0, 0, 0.5], ["I", "4i", 0.3132, 0, 0.678], ["I", "4i", 0.3288, 0, 0.1519]], "relaxed_in": "r²SCAN+rVV10", "starting_structure": "a guess, made by putting other elements into another crystal's structure, and relaxing or resizing it with learned potentials"}, "ground_state": {"method": "r²SCAN+rVV10", "program": "dft", "energy_above_hull_meV_per_atom": 0, "magnetic_order": "antiferromagnetic", "kind_of_order_is_decided_in_this_method": false}, "notes_on_the_results": {"notes": ["Electrons: 0.094 mₑ along b, 3.77 along c and 74 normal to the bc plane, with a harmonic mean of 0.27. Their density-of-states mass, with all bands and valleys, is 2.20 mₑ. At the edge's own wavevector, the next band of its spin lies 0.22 eV higher. Among the states within 0.1 eV of the edge, that vertical distance falls to about 0.12 eV.", "Holes: 0.096 mₑ along b, 4.09 along c and over 66 normal to the bc plane, with a harmonic mean of 0.28. Their density-of-states mass, with all bands and valleys, is 2.84 mₑ. At the edge's own wavevector, the next band of its spin lies 0.29 eV lower. Among the states within 0.1 eV of the edge, that vertical distance falls to about 0.14 eV.", "The conduction band may be cerium's 4f, which r²SCAN misplaces.", "The magnetic cell is twice as large as the crystal's primitive cell. That folds the bands, so the next band can be the same one, brought from another wavevector.", "The interpolation failed our checks on a uniform k-mesh of 72 points, so these masses are from one of 210, with any finer points near the band edges.", "The remaining notes are on the crystal's structure and ground state.", "The magnetic order is undecided, since the lowest states are too close to rank with confidence.", "The gap depends on the order: in r²SCAN+rVV10 and on the same k-points, another state, with a net moment of 2.0 μB per formula unit, has a gap that is 0.13 eV narrower.", "The ground state's band edges weren't searched for again with spin–orbit coupling, so its gap with that may be too wide."]}, "run_times": {"this_property": ["r²SCAN+rVV10 single point with band energies, 17 runs (26 atoms, 60 k-points, spin-polarised): from 4.4 min (bands at 1 k-point) to 15 min (bands at 320 k-points) on 16 vCPUs (Intel Xeon), summing to 2.9 h.", "BoltzTraP2, band interpolation and Boltzmann transport (26 atoms, 24 bands, 819 irreducible k-points): 44 s on 4 vCPUs (AMD EPYC).", "BoltzTraP2, band interpolation and Boltzmann transport (26 atoms, 24 bands, 2,158 irreducible k-points): 2.2 min on 32 vCPUs (AMD EPYC).", "Together these used 47 vCPU-hours."]}}